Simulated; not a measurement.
{"formula": "Rb4ScPu3S8", "space_group": "R-3m", "property": "electric field gradients and quadrupole couplings", "method": {"name": "r²SCAN+rVV10", "program": "dft", "known_error": "In our tests on 74 crystals, none a known magnet or with a U, 83 quadrupole couplings lay typically 10% from the measured ones, but small ones can be far off, and in four salts with nearly degenerate d orbitals Fe's Mössbauer splittings were mostly 1.6 to 3 times too large."}, "notes": ["The gradients are for atoms at rest. Vzz is the tensor's principal value of largest size. A coupling is the size of eQVzz/h, for the isotope's tabulated quadrupole moment Q (Stone, IAEA, INDC(NDS)-0833, 2021). A site's number counts its element's sites in the structure's order.", "Spin–orbit coupling is left out, which can move the gradients at and beside Pu. In our tests it moved some heavy elements' by next to nothing, and Bi's in Bi₂Se₃ by over half.", "The gradients are those of the magnetic state, whose order, uneven filling of the orbitals or slight distortion can give a site a gradient or an asymmetry that the structure's symmetry forbids. Where it makes a site's atoms differ, the largest is given. An NQR line leaves out the hyperfine field of that order, which would split it.", "The remaining notes are on the crystal's structure and ground state.", "A partly filled 5f shell has several states in r²SCAN, and a calculation can end in one that is up to 0.1 eV per atom above the lowest, with another gap and another ranking of the magnetic orders.", "r²SCAN puts the filled 5f levels of plutonium too high and the empty ones too low, so the real gap may be much wider than r²SCAN's.", "With spin–orbit coupling a gap in r²SCAN+rVV10 is usually too narrow, so it needn't be nearer the real one than the gap without.", "r²SCAN+rVV10 can choose the wrong magnetic order, or give one to a crystal that really has none."], "caution": "The crystal's structure or ground state is in some doubt; see the notes after the results.", "values": {"sites": {"Rb1": {"Vzz_1e21_V_per_m2": -5.48, "asymmetry": 0.0, "isotope": "87Rb", "quadrupole_coupling_size_MHz": 17.7, "highest_NQR_line_MHz": 8.84}, "Rb2": {"Vzz_1e21_V_per_m2": -7.05, "asymmetry": 0.21, "isotope": "87Rb", "quadrupole_coupling_size_MHz": 22.8, "highest_NQR_line_MHz": 11.5}, "Sc": {"Vzz_1e21_V_per_m2": 0.49, "asymmetry": 0.0, "Vzz_axis": "along c", "isotope": "45Sc", "quadrupole_coupling_size_MHz": 2.6, "highest_NQR_line_MHz": 0.557}, "Pu": {"Vzz_1e21_V_per_m2": null}, "S1": {"Vzz_1e21_V_per_m2": 0.69, "asymmetry": 0.0, "isotope": "33S", "quadrupole_coupling_size_MHz": 1.16, "highest_NQR_line_MHz": 0.581}, "S2": {"Vzz_1e21_V_per_m2": 2.04, "asymmetry": 0.13, "isotope": "33S", "quadrupole_coupling_size_MHz": 3.42, "highest_NQR_line_MHz": 1.71}}}, "structure": {"cell": {"a": 8.153, "c": 22.72}, "sites": [["Rb", "3a", 0, 0, 0], ["Rb", "9e", 0.5, 0, 0], ["Sc", "3b", 0, 0, 0.5], ["Pu", "9d", 0.5, 0, 0.5], ["S", "6c", 0, 0, 0.2328], ["S", "18h", 0.1588, 0.8412, 0.5634]], "relaxed_in": "r²SCAN+rVV10", "starting_structure": "a calculated one from the Alexandria database"}, "ground_state": {"method": "r²SCAN+rVV10", "program": "dft", "energy_above_hull_meV_per_atom": 7, "magnetic_order": "ferromagnetic", "kind_of_order_is_decided_in_this_method": false}, "notes_on_the_results": {"notes": ["In 10²¹ V/m², Vzz comes out as −11.5 (asymmetry 0.61) at Pu. That isn't given as a value, since the f shell may be partly filled, and this calculation can't be relied on for which of its orbitals are filled.", "The remaining notes are on the crystal's structure and ground state.", "The ground state's moments on plutonium are the spins alone, without the orbital moments that spin–orbit coupling brings. The real moments on plutonium, and their order, may be quite different, or they may vanish.", "The magnetic order is undecided, since the lowest states are too close to rank with confidence."]}, "run_times": {"this_property": ["r²SCAN+rVV10 single point with electric field gradients (16 atoms, 98 k-points, spin-polarised): 61 s on 16 vCPUs (Intel Xeon)."]}}